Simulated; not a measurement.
{"formula": "Mg2Pd6H", "space_group": "Fm-3m", "property": "plasma frequency and Fermi velocity", "method": {"name": "r²SCAN", "program": "The DFT code and BoltzTraP2 26.3.1", "known_error": "In our tests on 28 metals, its plasma frequencies missed the measured ones by 13% in the median and were mostly too high, most of all in the magnets Fe and FeSn, at 1.7 and 2.6 times the measured."}, "notes": ["BoltzTraP2 interpolated the bands from 969 irreducible k-points. The sums over the Fermi surface are at 300 K, without spin–orbit coupling. The plasma frequency is Drude's, unscreened. All electrons are taken to have one mean free path λ, which isn't calculated. Correlations that make electrons heavier are left out."], "values": {"plasma_frequency_eV": 5.24, "rms_fermi_velocity_1e5_m_per_s": 4.58, "resistivity_times_mean_free_path_1e-16_ohm_m2": 9.99}, "structure": {"cell": {"a": 7.919}, "sites": [["Mg", "8c", 0.25, 0.25, 0.25], ["Pd", "24e", 0.2519, 0, 0], ["H", "4a", 0, 0, 0]], "relaxed_in": "r²SCAN", "starting_structure": "a calculated one from the Alexandria database"}, "ground_state": {"method": "r²SCAN", "program": "dft", "energy_above_hull_meV_per_atom": 5, "magnetic_order": "none"}, "notes_on_the_results": {"notes": ["On their own k-mesh, these sums have 0.69 states per eV and atom at the Fermi level."]}, "run_times": {"this_property": ["r²SCAN single point with band energies, 3 runs (9 atoms, 7×7×7 k-mesh): from 7 s (bands at 35 k-points) to 18 s (bands at 165 k-points) on 4 vCPUs (Intel Xeon), summing to 39 s.", "r²SCAN single point with band energies, 6 runs (9 atoms, 7×7×7 k-mesh): from 8 s (bands at 364 k-points) to 19 s (bands at 969 k-points) on 16 vCPUs (Intel Xeon), summing to 84 s.", "BoltzTraP2, band interpolation and Boltzmann transport, 5 runs (9 atoms, 10 bands): from 14 s (35 irreducible k-points) to 30 s (969 irreducible k-points) on 4 vCPUs (AMD EPYC), summing to 92 s.", "Together these used 31 vCPU-minutes."]}}